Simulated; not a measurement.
{"formula": "MgRu6As4", "space_group": "P-6m2", "property": "orbital make-up of the electronic states", "method": {"name": "r²SCAN, with Löwdin's projections of the states", "program": "our DFT code", "known_error": "In our tests on 61 crystals, our DFT code and VASP agreed within 0.05 eV on a centre and 1 point on a share nine times in ten, but another choice of orbitals often changes a share by 10 to 60% of itself, and typically moves a centre by 0.1 eV, or by 0.3 for an early metal's d and 0.7 for a metal's p."}, "notes": ["Our DFT code projects the states on free atoms' orbitals, made orthogonal by Löwdin's method, and our own script averages over energy, so counts and shares are approximate.", "A shell's centre is the mean energy of the middle 80% of its filled states, over all its element's atoms, and its marks are the means around their 10% and 90% points. Its count includes its share of the bonds, so a formally empty shell has one too.", "Energies are from the Fermi level, and states are counted down to −12 eV, or −17 for As 4s and As 4p. A shell may have gaps between its marks, so its centre is a mean and needn't be a level. Weight in a distant band can pull a mark far out, and the centre too.", "Densities of states are of both spins, and are converged to about 5%, except beside narrow peaks and in dips. Those at the Fermi level are averaged over about 0.1 eV, so beside a steep edge they take in its tail.", "The rest of the states lies in shells that aren't named, such as most elements' outer s, or in no orbital, as between the atoms. Most metals' empty p shells aren't projected on, so their neighbours' counts and shares take in part of that weight."], "values": {"filled_shells": {"Ru 4d": {"electrons_per_atom": 7.4, "centre_eV": -2.43, "lower_mark_eV": -5.4, "upper_mark_eV": -0.5}, "As 4s": {"electrons_per_atom": 1.5, "centre_eV": -12.33, "lower_mark_eV": -13.2, "upper_mark_eV": -8.1}, "As 4p": {"electrons_per_atom": 3.4, "centre_eV": -4.85, "lower_mark_eV": -6.7, "upper_mark_eV": -1.9}}, "states_at_the_fermi_level_per_eV_per_atom": 0.43, "mean_states_per_eV_per_atom_in_ranges_from_the_fermi_level": {"−1.5 to 0 eV": 1.13, "−0.3 to 0 eV": 0.58, "0 to 0.3 eV": 0.47, "0 to 1.5 eV": 0.45}, "shares_at_the_fermi_level_percent": {"Ru 4d": 79, "As 4p": 11, "As 4s": 4, "the rest": 7}, "states_at_the_fermi_level_per_eV_per_atom_of_its_element": {"Ru 4d": 0.63, "As 4s": 0.05, "As 4p": 0.13}}, "structure": {"cell": {"a": 7.212, "c": 3.665}, "sites": [["Mg", "1a", 0, 0, 0], ["Ru", "3j", 0.5382, 0.4618, 0], ["Ru", "3k", 0.1972, 0.8028, 0.5], ["As", "1c", "1/3", "2/3", 0], ["As", "3k", 0.8146, 0.1854, 0.5]], "relaxed_in": "r²SCAN", "starting_structure": "a calculated one from the Alexandria database"}, "ground_state": {"method": "r²SCAN", "program": "our DFT code", "energy_above_hull_meV_per_atom": 63, "magnetic_order": "none"}, "notes_on_the_results": {"notes": ["Within 1.5 eV of the Fermi level the density of states, per eV and atom and averaged over about 0.1 eV, is highest (1.63) at −0.75 eV. It stays above half of that from −1.48 to −0.28 eV. Within 1.5 eV of the Fermi level it is lowest (0.27) at +0.85 eV."]}, "run_times": {"this_property": ["Our DFT code, r²SCAN single point with density of states (11 atoms, 360 k-points, 2,178-point k-mesh for the density of states): 28 s on 16 vCPUs (AMD EPYC)."]}}